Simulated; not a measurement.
{"formula": "K2VF5·H2O", "space_group": "C2/c", "property": "orbital make-up of the electronic states", "method": {"name": "r²SCAN+U (U = 1 eV on V), with Löwdin's projections of the states", "program": "our DFT code", "known_error": "In our tests on eleven compounds of Cr to Ni, VASP's U, which acts on other orbitals than our DFT code's, gave the d states 1 to 9 points more of the valence edge, in one made the lowest empty state another band's, and moved the d states' centre up by up to 0.4 eV and the anion's p down by up to 0.6 in the five where those were compared, while another choice of orbitals often changes a share by 10 to 60% of itself."}, "notes": ["Our DFT code projects the states on free atoms' orbitals, made orthogonal by Löwdin's method, and our own script averages over energy, so counts and shares are approximate.", "A shell's centre is the mean energy of the middle 80% of its filled states, over all its element's atoms, and its marks are the means around their 10% and 90% points. Its count includes its share of the bonds, so a formally empty shell has one too.", "What a shell has below the lowest energy that is counted, as in the 2s bands of N, O and F, is left out, so its count can be short.", "Energies are from the valence-band top, and states are counted down to −12 eV, or −17 for K 3p. A shell may have gaps between its marks, so its centre is a mean and needn't be a level. Weight in a distant band can pull a mark far out, and the centre too.", "The U lowers the filled states of the shell that it acts on and raises the empty ones, so these figures depend on its size.", "The shares of the highest filled and the lowest empty state are means over any states that are degenerate with them. Those within 0.3 eV can differ, since a flatter band nearby can outweigh that state.", "The rest of the states lies in shells that aren't named, such as most elements' outer s, or in no orbital, as between the atoms. Most metals' empty p shells aren't projected on, so their neighbours' counts and shares take in part of that weight.", "The remaining notes are on the crystal's structure and ground state.", "In our tests on five chlorides and bromides, the gap in r²SCAN with a U was up to 1.5 eV too narrow. We have tested no fluoride, whose gap may be several eV too narrow.", "r²SCAN+U can choose the wrong magnetic order, or give one to a crystal that really has none."], "caution": "The crystal's structure or ground state is in some doubt; see the notes after the results.", "values": {"filled_shells": {"K 3p": {"electrons_per_atom": 6.0, "centre_eV": -12.6, "lower_mark_eV": -12.7, "upper_mark_eV": -12.5}, "V 3d": {"electrons_per_atom": 3.0, "centre_eV": -2.37, "lower_mark_eV": -5.7, "upper_mark_eV": 0.0}, "O 2p": {"electrons_per_atom": 5.1, "centre_eV": -5.83, "lower_mark_eV": -9.6, "upper_mark_eV": -3.3}, "H 1s": {"electrons_per_atom": 0.3, "centre_eV": -9.12, "lower_mark_eV": -9.6, "upper_mark_eV": -6.6}, "F 2p": {"electrons_per_atom": 5.7, "centre_eV": -4.53, "lower_mark_eV": -5.6, "upper_mark_eV": -3.6}}, "shares_within_0.3_eV_of_the_valence_band_top_percent": {"V 3d": 81, "F 2p": 16, "O 2p": 2, "the rest": 2}, "shares_within_0.3_eV_of_the_conduction_band_bottom_percent": {"V 3d": 87, "F 2p": 11, "the rest": 1}, "shares_of_the_highest_filled_state_percent": {"V 3d": 79, "F 2p": 17, "O 2p": 3, "the rest": 1}, "shares_of_the_lowest_empty_state_percent": {"V 3d": 87, "F 2p": 10, "the rest": 2}, "other_spins_edge_below_the_valence_band_top_eV": 3.24, "other_spins_edge_above_the_conduction_band_bottom_eV": 1.25, "top_and_bottom_have_opposite_spins": false}, "structure": {"cell": {"a": 9.617, "b": 7.991, "c": 7.845, "beta": 98.14}, "sites": [["K", "8f", 0.1994, 0.0047, 0.0367], ["V", "4e", 0, 0.2977, 0.25], ["O", "4e", 0, 0.5587, 0.25], ["H", "8f", 0.0297, 0.3729, 0.6574], ["F", "4e", 0, 0.0501, 0.25], ["F", "8f", 0.0807, 0.2958, 0.4893], ["F", "8f", 0.1846, 0.3036, 0.1865]], "relaxed_in": "r²SCAN+U (U = 1 eV on V)", "starting_structure": "a measured one from the Crystallography Open Database"}, "ground_state": {"method": "r²SCAN+U", "program": "our DFT code", "energy_above_hull_meV_per_atom": 0, "magnetic_order": "ferromagnetic", "kind_of_order_is_decided_in_this_method": false}, "notes_on_the_results": {"notes": ["The highest energy at which K 3p holds most of the states is −12.46 eV, and the next band begins 2.80 eV above that.", "The remaining notes are on the crystal's structure and ground state.", "The magnetic order is undecided, since the lowest states are too close to rank with confidence.", "The electrons with a U may settle in several states, and this is the lowest that a search found in this cell."]}, "run_times": {"this_property": ["Our DFT code, r²SCAN+U single point with density of states (22 atoms, 4×4×4 k-mesh, 567-point k-mesh for the density of states, spin-polarised): 82 s on 16 vCPUs (AMD EPYC)."]}}